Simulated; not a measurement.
{"formula": "K3Sr2RhO6", "space_group": "C2/m", "property": "effective masses", "method": {"name": "r²SCAN without spin–orbit coupling or phonons, as the bare bands' conductivity masses, averaged over each edge's carriers at 300 K", "program": "The DFT code and BoltzTraP2 26.3.1"}, "notes": ["A carrier's mass is the harmonic mean over directions.", "The distance to the next band is the least at one k-point, among the states within 0.1 eV of the edge.", "The moments are held in their order, which a real crystal may have lost at 300 K. Another order, even of nearly the same energy, can halve or double a heavy mass.", "Values are capped at 50 mₑ. A heavier mass is only rough, and the interpolation's noise can make it far too light.", "The remaining notes are on the crystal's structure and ground state.", "r²SCAN can choose the wrong magnetic order, or give one to a crystal that really has none."], "caution": "Some of these results are doubtful; see the notes after them.", "structure": {"cell": {"a": 6.034, "b": 10.476, "c": 6.404, "beta": 108.2}, "sites": [["K", "2a", 0, 0, 0], ["K", "4g", 0, 0.3361, 0], ["Sr", "4h", 0, 0.1684, 0.5], ["Rh", "2d", 0, 0.5, 0.5], ["O", "4i", 0.2943, 0, 0.6833], ["O", "8j", 0.205, 0.3598, 0.6929]], "relaxed_in": "r²SCAN", "starting_structure": "a calculated one from the Alexandria database"}, "values": {"electron_mass_mₑ": 9.3, "electron_masses_by_direction_mₑ": {"along a": 3.5, "along b": 31, "normal to the ab plane": "over 50"}, "electron_density_of_states_mass_mₑ": 12, "effective_density_of_conduction_states_at_300_K_per_cm3": 9.9e+20, "distance_to_the_next_conduction_band_of_its_spin_eV": 0.01, "hole_mass_mₑ": 12, "hole_masses_by_direction_mₑ": {"along b": 5.9, "at 8° from the normal to the bc plane": 14, "at 8° from c": "over 50"}, "hole_density_of_states_mass_mₑ": 15, "effective_density_of_valence_states_at_300_K_per_cm3": 1.5e+21, "distance_to_the_next_valence_band_of_its_spin_eV": 0.31}, "ground_state": {"method": "r²SCAN", "program": "dft", "energy_above_hull_meV_per_atom": 15, "magnetic_order": "antiferromagnetic"}, "notes_on_the_results": {"notes": ["Electrons: 3.45 mₑ along a, 31.0 along b and 940 normal to the ab plane, with a harmonic mean of 9.27. Their density-of-states mass, with all bands and valleys, is 11.6 mₑ. At the edge's own wavevector, the next band of its spin lies 0.19 eV higher. Among the states within 0.1 eV of the edge, that vertical distance falls to about 0.01 eV.", "Holes: 5.91 mₑ along b, 14.3 at 8° from the normal to the bc plane and 72 at 8° from c, with a harmonic mean of 11.9. Their density-of-states mass, with all bands and valleys, is 15.0 mₑ. At the edge's own wavevector, the next band of its spin lies 0.47 eV lower. Among the states within 0.1 eV of the edge, that vertical distance falls to about 0.31 eV.", "The gap of these bands, 0.33 eV, is well under HSE06's, 1.69, but HSE06 can overstate the gaps of such compounds, so either may be the nearer.", "The real crystal may be a metal, without these band edges.", "The magnetic cell is twice as large as the crystal's primitive cell. That folds the bands, so the next band can be the same one, brought from another wavevector.", "The remaining notes are on the crystal's structure and ground state.", "Without a U, the gap in r²SCAN of a compound with moments on an open d shell can be several times too narrow.", "The ground state leaves out spin–orbit coupling, which is strong on Rh, and can change or remove the moments, and with them the order and any gap."], "on_the_method": {"known_error": "We have no test on magnets or on bands as narrow as its electrons' and holes', whose masses depend strongly on the functional, and whose real carriers often hop as small polarons."}}, "run_times": {"this_property": ["r²SCAN single point with band energies, 5 runs (24 atoms, 108 k-points, spin-polarised): from 30 s (bands at 1 k-point) to 6.7 min (bands at 320 k-points) on 16 vCPUs (Intel Xeon), summing to 11 min.", "BoltzTraP2, band interpolation and Boltzmann transport (24 atoms, 8 bands, 276 irreducible k-points): 4 s on 4 vCPUs (AMD EPYC).", "Together these used 3.1 vCPU-hours."]}}